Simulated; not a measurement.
{"formula": "ThV2O6(SeO3)", "space_group": "Pbcm", "property": "electric field gradients and quadrupole couplings", "method": {"name": "r²SCAN", "program": "dft", "known_error": "In our tests on 74 crystals, 83 quadrupole couplings of various elements lay typically 10% from the measured ones, and within 25% four times in five, though small ones can be far off."}, "notes": ["The gradients are for atoms at rest. Vzz is the tensor's principal value of largest size. A coupling is the size of eQVzz/h, for the isotope's tabulated quadrupole moment Q (Stone, IAEA, INDC(NDS)-0833, 2021). A site's number counts its element's sites in the structure's order.", "Spin–orbit coupling is left out, which can move the gradients at and beside Th. In our tests it moved some heavy elements' by next to nothing, and Bi's in Bi₂Se₃ by over half.", "We haven't compared a gradient at Th with measurement, so the known error doesn't cover it.", "The remaining notes are on the crystal's structure and ground state.", "In our tests on thirteen oxides of pentavalent V, the gap in r²SCAN was from 13% narrower than the measured one to 30% wider, and more often wider."], "caution": "Some of these results are doubtful; see the notes after them.", "structure": {"cell": {"a": 6.873, "b": 14.521, "c": 7.153}, "sites": [["Th", "4d", 0.1457, 0.0458, 0.25], ["V", "4c", 0.4396, 0.25, 0], ["V", "4d", 0.1971, 0.7704, 0.25], ["Se", "4d", 0.307, 0.456, 0.25], ["O", "4c", 0.7227, 0.25, 0], ["O", "4d", 0.0268, 0.6905, 0.25], ["O", "4d", 0.1007, 0.8746, 0.25], ["O", "4d", 0.4791, 0.0117, 0.25], ["O", "4d", 0.4861, 0.7777, 0.25], ["O", "8e", 0.1745, 0.5105, 0.0749], ["O", "8e", 0.3028, 0.1597, 0.0475]], "relaxed_in": "r²SCAN", "starting_structure": "a measured one from the Crystallography Open Database"}, "values": {"sites": {"Th": {"Vzz_1e21_V_per_m2": -6.05, "asymmetry": 0.28, "isotope": "229Th", "quadrupole_coupling_size_MHz": 455, "highest_NQR_line_MHz": 135}, "V1": {"Vzz_1e21_V_per_m2": 3.43, "asymmetry": 0.35, "Vzz_axis": "at 78° to its shortest bond (to O)", "isotope": "51V", "quadrupole_coupling_size_MHz": 4.32, "highest_NQR_line_MHz": 0.913}, "V2": {"Vzz_1e21_V_per_m2": -5.11, "asymmetry": 0.2, "Vzz_axis": "towards a neighbouring O", "isotope": "51V", "quadrupole_coupling_size_MHz": 6.42, "highest_NQR_line_MHz": 1.37}, "Se": {"Vzz_1e21_V_per_m2": -34.8, "asymmetry": 0.14}, "O1": {"Vzz_1e21_V_per_m2": -4.8, "asymmetry": 0.92, "isotope": "17O", "quadrupole_coupling_size_MHz": 2.97, "highest_NQR_line_MHz": 0.796}, "O2": {"Vzz_1e21_V_per_m2": -3.89, "asymmetry": 0.32, "isotope": "17O", "quadrupole_coupling_size_MHz": 2.41, "highest_NQR_line_MHz": 0.709}, "O3": {"Vzz_1e21_V_per_m2": -3.39, "asymmetry": 0.24, "isotope": "17O", "quadrupole_coupling_size_MHz": 2.1, "highest_NQR_line_MHz": 0.623}, "O4": {"Vzz_1e21_V_per_m2": 13.4, "asymmetry": 0.18, "isotope": "17O", "quadrupole_coupling_size_MHz": 8.3, "highest_NQR_line_MHz": 2.47}, "O5": {"Vzz_1e21_V_per_m2": 4.01, "asymmetry": 0.98, "isotope": "17O", "quadrupole_coupling_size_MHz": 2.48, "highest_NQR_line_MHz": 0.659}, "O6": {"Vzz_1e21_V_per_m2": 12.7, "asymmetry": 0.25, "isotope": "17O", "quadrupole_coupling_size_MHz": 7.83, "highest_NQR_line_MHz": 2.32}, "O7": {"Vzz_1e21_V_per_m2": -3.88, "asymmetry": 0.19, "isotope": "17O", "quadrupole_coupling_size_MHz": 2.4, "highest_NQR_line_MHz": 0.716}}}, "ground_state": {"method": "r²SCAN", "program": "dft", "energy_above_hull_meV_per_atom": 6, "magnetic_order": "none"}, "notes_on_the_results": {"notes": ["By Löwdin's projections, V1's d orbitals hold 3.21 electrons, and dxy + dx²−y² − (dxz + dyz)/2 − dz² is +0.18, with z along the axis of Vzz; V2's d orbitals hold 3.21 electrons, and dxy + dx²−y² − (dxz + dyz)/2 − dz² is −0.17, with z along the axis of Vzz. These counts move charge from anions to cations, so they compare only between sites with like neighbours, and to about 0.03 electron. A positive imbalance makes Vzz more positive, but uneven p orbitals, which aren't counted, often outweigh it.", "Where the asymmetry is near 1, Vzz's sign and axis say little."]}, "run_times": {"this_property": ["r²SCAN single point with electric field gradients (52 atoms, 60 k-points): 25 s on 16 vCPUs (AMD EPYC).", "r²SCAN single point (52 atoms, 60 k-points): 37 s on 16 vCPUs (AMD EPYC).", "Together these used 17 vCPU-minutes."]}}